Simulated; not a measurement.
{"formula": "Sr5CaO6", "space_group": "C2/m", "property": "Seebeck coefficient against doping and temperature", "of": {"carriers": "holes"}, "method": {"name": "Boltzmann equation at a constant relaxation time, on HSE06's bands with spin–orbit coupling, as our own script fitted them to its levels and r²SCAN's", "program": "The DFT code and BoltzTraP2 26.3.1"}, "notes": ["BoltzTraP2 interpolated the bands from 565 k-points that symmetry leaves distinct, and misses further points near the edges by about 4 meV.", "Each mass is that of one parabolic band with as many holes and the same conductivity or Seebeck coefficient.", "The values without an axis are for grains of all orientations side by side. In so low a symmetry the axes are the conductivity's principal ones, which are found anew at each doping and temperature.", "While one sign of carrier conducts, the coefficient depends on how the relaxation time changes with energy, and not on its length. The second set of values has scattering in proportion to the density of states, which in doped crystals missed measurements by more, nearly always falling short, and sometimes had the wrong sign.", "Doping only moves the Fermi level in the static crystal's bands, which is crude at 10²¹ per cm³. Phonon drag and polarons are left out, and whether the crystal can be so doped or so heated isn't calculated.", "The remaining notes are on the crystal's structure and ground state.", "The gap in r²SCAN is typically 20 to 30% too narrow, by our tests."], "caution": "Some of these results are doubtful; see the notes after them.", "structure": {"cell": {"a": 6.251, "b": 10.829, "c": 6.247, "beta": 109.48}, "sites": [["Sr", "2a", 0, 0, 0], ["Sr", "4g", 0, 0.3349, 0], ["Sr", "4h", 0, 0.1669, 0.5], ["Ca", "2d", 0, 0.5, 0.5], ["O", "4i", 0.2581, 0, 0.744], ["O", "8j", 0.2436, 0.3383, 0.7456]], "relaxed_in": "r²SCAN", "starting_structure": "a calculated one from the Alexandria database"}, "values": {"net_doping_per_cm3": [1e+18, 1e+19, 1e+20, 1e+21], "seebeck_coefficient_microvolt_per_K": {"300 K": [672, 475, 288, 150], "600 K": [808, 609, 413, 227], "900 K": [863, 664, 466, 272]}, "seebeck_coefficient_with_scattering_by_density_of_states_microvolt_per_K": {"300 K": [562, 365, 178, 53], "600 K": [692, 494, 299, 127], "900 K": [768, 570, 373, 186]}, "seebeck_coefficient_by_axis_microvolt_per_K": {"best conducting": {"300 K": [668, 471, 286, 153], "600 K": [813, 615, 419, 234], "900 K": [870, 672, 474, 280]}, "second": {"300 K": [676, 478, 291, 151], "600 K": [808, 610, 413, 227], "900 K": [860, 661, 463, 268]}, "third": {"300 K": [673, 476, 288, 143], "600 K": [799, 601, 404, 218], "900 K": [854, 656, 458, 264]}}, "conductivity_over_relaxation_time_1e18_per_ohm_m_s": {"300 K": [0.018, 0.18, 1.8, 17], "600 K": [0.015, 0.15, 1.5, 14], "900 K": [0.012, 0.12, 1.2, 11]}, "conductivity_over_relaxation_time_by_axis_1e18_per_ohm_m_s": {"best conducting": {"300 K": [0.022, 0.22, 2.1, 20], "600 K": [0.018, 0.18, 1.8, 17], "900 K": [0.015, 0.15, 1.5, 14]}, "second": {"300 K": [0.017, 0.17, 1.7, 16], "600 K": [0.014, 0.14, 1.4, 13], "900 K": [0.011, 0.11, 1.1, 11]}, "third": {"300 K": [0.017, 0.17, 1.7, 16], "600 K": [0.013, 0.13, 1.3, 12], "900 K": [0.01, 0.1, 1.0, 9.6]}}, "fermi_level_below_the_valence_band_top_eV": {"300 K": [-0.13, -0.07, 0.0, 0.09], "600 K": [-0.33, -0.21, -0.09, 0.04], "900 K": [-0.57, -0.4, -0.22, -0.03]}, "conductivity_mass_in_electron_masses": {"300 K": [1.5, 1.5, 1.5, 1.6], "600 K": [1.9, 1.9, 1.9, 2.0], "900 K": [2.3, 2.3, 2.4, 2.5]}, "seebeck_mass_in_electron_masses": {"300 K": [4.0, 4.0, 4.3, 6.1], "600 K": [5.7, 5.7, 5.8, 6.1], "900 K": [5.8, 5.8, 5.8, 5.8]}, "highest_power_factor_over_relaxation_time_1e10_W_per_m_K2_s": {"300 K": 39, "600 K": 74, "900 K": 85}, "doping_at_that_power_factor_per_cm3": {"300 K": 1e+21, "600 K": 1e+21, "900 K": 1e+21}, "seebeck_coefficient_at_that_power_factor_microvolt_per_K": {"300 K": 150, "600 K": 227, "900 K": 272}, "gap_of_these_bands_eV": 4.82}, "ground_state": {"method": "r²SCAN", "program": "dft", "energy_above_hull_meV_per_atom": 17, "magnetic_order": "none"}, "notes_on_the_results": {"notes": ["The bands are r²SCAN's, corrected by a fit to HSE06's own levels at 41 k-points. Near the edges the fit misses a point that is left out of it by about 3 meV, on average.", "The bands have a gap of 4.82 eV, against a gap of 3.82 eV in r²SCAN with spin–orbit coupling.", "Within 0.3 eV of their top, the valence bands have maxima at Γ (one valley, shared by 2 bands), at Γ (one valley, 0.07 eV lower), at the zone-boundary point k = (0.5, 0.5, −0.5) (2 valleys, 0.10 eV lower), at the zone-boundary point k = (0, 1, 0) (one valley, 0.10 eV lower) and further off at other points. Here k is in the reciprocal axes of the conventional cell. Valleys with a barrier of under 15 meV between them count as one.", "The highest power factor is sought among the dopings of 10¹⁷ to 10²¹ per cm³ that give the coefficient the carriers' own sign, and leave the Fermi level within 0.5 eV of the gap. At 300, 600 and 900 K it is still rising at one of those limits."], "on_the_method": {"known_error": "In our only tests with gaps over 1 eV in r²SCAN, on three oxides and TiCoSb, whose gaps reach 2.2 eV, it fell short of all 14 measured coefficients, typically by a third."}}, "run_times": {"this_property": ["r²SCAN+SOC single point with band energies, 6 runs (12 atoms, 60 k-points): from 9 s (bands at 10 k-points) to 42 s (bands at 125 k-points) on 16 vCPUs (AMD EPYC), summing to 3.0 min.", "Gaussian-process model of a hybrid's correction to the bands, 3 runs: 6 to 7 s each on 4 vCPUs (Intel Xeon), summing to 19 s.", "HSE06+SOC single point with band energies, 2 runs (12 atoms, 3×3×3 k-mesh, light settings): 83 s (bands at 13 k-points) and 88 s (bands at 18 k-points) on 16 vCPUs (AMD EPYC).", "BoltzTraP2, band interpolation and Boltzmann transport (12 atoms, 18 bands, 565 irreducible k-points): 11 s on 4 vCPUs (Intel Xeon).", "BoltzTraP2, band interpolation and search for valleys (12 atoms, 18 bands, 565 irreducible k-points): 5 s on 4 vCPUs (Intel Xeon).", "Together these used 96 vCPU-minutes."]}}